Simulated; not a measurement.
{"formula": "Ge3Br5F", "space_group": "Cm", "property": "relaxed structure and formation energy", "method": {"name": "r²SCAN+rVV10", "program": "dft", "known_error": "On layered crystals in our tests, it missed measured formation enthalpies by 0.08 eV per atom and volumes by 1.9% on average. Its competing phases and elements may have used any of our builds. Put on one zero, their energies agreed within 0.13 meV per atom in nine of ten, but about one magnetic run in fifty ended in another state."}, "notes": ["The hull is built from a list of measured and predicted phases of these elements, in the same method. Most of those were relaxed by a learned potential and then loosely by DFT, which in a few left the potential's cell as it was.", "A label such as Ge1 counts that element's sites, in the structure's order.", "Our list of phases has no other structure of this formula, so none was compared.", "The gap of a halide in r²SCAN+rVV10 is typically 25 to 35% too narrow, by our tests."], "caution": "Some of these results are doubtful; see the notes after them.", "values": {"formation_energy_eV_per_atom": -0.767, "energy_above_hull_meV_per_atom": 72, "cohesive_energy_eV_per_atom": 3.04, "band_gap_eV": 2.73, "gap_is_direct": false, "least_direct_gap_eV": 2.78, "density_g_per_cm3": 3.85, "volume_Å3_per_atom": 30.46, "magnetic_order": "none", "dimensions_of_bonding": 2, "is_polar": true, "nearest_neighbours_Å": {"Ge–F": 1.82, "Ge–Br": 2.48}, "neighbours": {"Ge1": "1 F at 1.82 Å and 3 Br (1 at 2.50 and 2 at 2.96 Å) [GeFBr₃, with angles of 91, 92, 112 and 135°; 1 more Br at 3.48 Å]", "Ge2": "2 F at 2.06 and 2.52 Å and 2 Br at 2.54 Å [GeF₂Br₂, with angles of 88, 92 and 180°]", "Ge3": "1 F at 1.94 Å and 4 Br (1 at 2.49, 2 at 2.81 and 1 at 3.19 Å) [1 more Br at 3.49 Å]", "Ge4": "4 Br (2 at 2.48, 1 at 2.81 and 1 at 2.87 Å, the nearest two 95° apart) [GeBr₄, with angles of 93, 95, 96 and 168°]", "Ge5": "5 Br at 2.49 to 2.90 Å [GeBr₅ square pyramid]", "Ge6": "3 Br at 2.54 Å [GeBr₃ trigonal pyramid]", "Br1, Br2 and Br5": "2 Ge (1 at 2.48 to 2.49 and 1 at 2.81 to 2.96 Å) (120 to 136° apart)", "Br3": "3 Ge (1 at 2.54, 1 at 2.75 and 1 at 3.19 Å, the nearest two 105° apart)", "Br4": "2 Ge at 2.50 and 2.90 Å (101° apart)", "Br6 and Br7": "2 Ge at 2.54 to 2.83 Å (128 to 129° apart)", "F1": "2 Ge at 1.94 and 2.06 Å (137° apart)", "F2": "2 Ge at 1.82 and 2.52 Å (136° apart)"}, "shortest_distances_of_other_pairs_Å": {"Ge–Ge": 3.72}, "lowest_mixture_of_other_formulas": [{"formula": "GeBr2", "space_group": "P2_1/c", "share_of_atoms": 0.833, "formation_energy_eV_per_atom": -0.563, "structure_is_from": "the Materials Project"}, {"formula": "Ge3F8", "space_group": "P2_1/c", "share_of_atoms": 0.153, "formation_energy_eV_per_atom": -2.425, "structure_is_from": "the Materials Project"}, {"formula": "Ge", "share_of_atoms": 0.014}], "energy_above_that_mixture_meV_per_atom": 72}, "structure": {"cell": {"a": 12.19, "b": 9.145, "c": 10.044, "beta": 101.64}, "sites": [["Ge", "2a", 0, 0, 0], ["Ge", "2a", 0.0758, 0, 0.6266], ["Ge", "2a", 0.3199, 0, 0.4562], ["Ge", "2a", 0.4077, 0, 1.0062], ["Ge", "2a", 0.6938, 0, 0.7239], ["Ge", "2a", 0.7347, 0, 0.3184], ["Br", "2a", 0.2677, 0, 0.2038], ["Br", "2a", 0.5019, 0, 0.7729], ["Br", "2a", 0.5822, 0, 0.4576], ["Br", "2a", 0.7968, 0, 1.0104], ["Br", "4b", 0.032, 0.2993, 0.1132], ["Br", "4b", 0.2034, 0.1925, 0.7592], ["Br", "4b", 0.3502, 0.3052, 0.4637], ["F", "2a", 0.1639, 0, 0.4714], ["F", "2a", 0.9668, 0, 0.8149]], "relaxed_in": "r²SCAN+rVV10", "before_relaxation": {"source": "a calculated one from the Alexandria database", "space_group": "Cm", "cell": {"a": 13.31, "b": 9.287, "c": 10.268, "beta": 98.1}, "sites": [["Ge", "2a", 0, 0, 0], ["Ge", "2a", 0.079, 0, 0.6391], ["Ge", "2a", 0.3117, 0, 0.4131], ["Ge", "2a", 0.4063, 0, 0.9824], ["Ge", "2a", 0.6647, 0, 0.6999], ["Ge", "2a", 0.7451, 0, 0.2996], ["Br", "2a", 0.2579, 0, 0.1663], ["Br", "2a", 0.4824, 0, 0.7347], ["Br", "2a", 0.5974, 0, 0.4483], ["Br", "2a", 0.8137, 0, 0.9925], ["Br", "4b", 0.0231, 0.3041, 0.0816], ["Br", "4b", 0.1951, 0.1959, 0.7454], ["Br", "4b", 0.3509, 0.3076, 0.4275], ["F", "2a", 0.1797, 0, 0.4556], ["F", "2a", 0.9961, 0, 0.8097]]}}, "notes_on_the_results": {"notes": ["DFT reaches this structure both by itself and after a learned potential has taken the relaxation's first steps. No distortion of lower symmetry was looked for, except any that an order of spins or orbitals brings, so the crystal may be unstable against one.", "The crystal's relaxation moved far from the starting structure.", "Through its 2 to 5 Br and 0 to 2 F, each Ge shares corners with 4 to 6 Ge (Ge–F/Br–Ge 101 to 147°).", "The strongest bonds, judged by their lengths, form layers, and the shortest contact between those is Ge–F at 2.52 Å.", "The formation energy is relative to diamond Ge, solid Br₂ and F₂ molecules.", "No moments survive from a start with parallel spins.", "The band gap is indirect, from a point near k = (0.07, 0.73, 0) to a point near k = (0, 0.5, 0.5). The least direct gap lies at a point near k = (0, 0.5, 0.5). Here k is in the reciprocal axes of the conventional cell."]}, "run_times": {"relaxation_and_ground_state": ["The learned potential PET-MAD, first guess at the structure, which DFT may not use (18 atoms): 24 s on 4 vCPUs (Intel Xeon).", "r²SCAN+rVV10 single point, 2 runs (18 atoms, 18 k-points, spin-polarised): 14 to 16 s each on 16 vCPUs (Intel Xeon).", "r²SCAN+rVV10 relaxation, 4 runs (18 atoms): from 10 s (16 k-points, 2 steps) to 41 s (18 k-points, 12 steps) on 16 vCPUs (Intel Xeon), summing to 1.7 min.", "r²SCAN+rVV10 single point with band energies, 3 runs (18 atoms, 18 k-points): from 25 s (bands at 55 k-points) to 36 s (bands at 80 k-points) on 16 vCPUs (Intel Xeon), summing to 92 s.", "Together these used 61 vCPU-minutes."]}}